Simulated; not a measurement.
{"formula": "Ni(HSeO3)2·4H2O", "space_group": "C2/c", "property": "relaxed structure and formation energy", "method": {"name": "r²SCAN+U+rVV10 (U = 2.4 eV on Ni)", "program": "dft", "known_error": "On molecular and organic crystals with hydrogen in our tests, none with a Hubbard U, it put 14 formation energies 0.1 eV per atom below their measured enthalpies, and made volumes 5% too small, on average. Its competing phases and elements may have used any of our builds. Put on one zero, their energies agreed within 0.13 meV per atom in nine of ten, but about one magnetic run in fifty ended in another state."}, "notes": ["A learned potential took the relaxation's first steps, and DFT finished it. No distortion of lower symmetry was looked for, except any that an order of spins or orbitals brings, so the crystal may be unstable against one.", "The hull is built from a list of measured and predicted phases of these elements, in the same method. Most of those were relaxed by a learned potential and then loosely by DFT, which in a few left the potential's cell as it was.", "The energies of the metals with a U, and of O₂, F₂ and Cl₂, each have a shift that is fitted to measured formation enthalpies.", "The formation energy leaves out zero-point energy, which matters with so much hydrogen.", "A label such as H1 counts that element's sites, in the structure's order.", "The formation energy is relative to Ni's fitted energy, H₂ molecules, trigonal Se and O₂'s fitted energy.", "Our list of phases has no other structure of this formula, so none was compared.", "In our tests on oxides of divalent Mn or Ni, the gap in r²SCAN with a U was mostly too narrow, by up to 1.8 eV.", "r²SCAN+U+rVV10 can choose the wrong magnetic order, or give one to a crystal that really has none."], "caution": "Some of these results are doubtful; see the notes after them.", "structure": {"cell": {"a": 14.438, "b": 7.378, "c": 10.878, "beta": 126.67}, "sites": [["Ni", "4e", 0, 0.0315, 0.25], ["H", "8f", 0.0598, 0.3802, 0.3343], ["H", "8f", 0.0619, 0.3178, 0.8333], ["H", "8f", 0.175, 0.4315, 0.0659], ["H", "8f", 0.1812, 0.2293, 0.23], ["H", "8f", 0.2315, 0.4871, 0.9845], ["Se", "8f", 0.1346, 0.1327, 0.6087], ["O", "4e", 0, 0.3033, 0.25], ["O", "4e", 0, 0.7587, 0.25], ["O", "8f", 0.1102, 0.0421, 0.1855], ["O", "8f", 0.1408, 0.0302, 0.4762], ["O", "8f", 0.1565, 0.4689, 0.9671], ["O", "8f", 0.2138, 0.3548, 0.2433]], "relaxed_in": "r²SCAN+U+rVV10 (U = 2.4 eV on Ni)", "before_relaxation": {"source": "a calculated one from the Materials Project", "space_group": "C2/c", "cell": {"a": 14.513, "b": 7.7, "c": 10.971, "beta": 126.74}, "sites": [["Ni", "4e", 0, 0.0341, 0.25], ["H", "8f", 0.0561, 0.3745, 0.3369], ["H", "8f", 0.0606, 0.3097, 0.8339], ["H", "8f", 0.17, 0.4324, 0.0625], ["H", "8f", 0.1845, 0.2321, 0.2317], ["H", "8f", 0.2216, 0.4848, 0.975], ["Se", "8f", 0.1329, 0.1223, 0.6069], ["O", "4e", 0, 0.2987, 0.25], ["O", "4e", 0, 0.7666, 0.25], ["O", "8f", 0.1107, 0.0515, 0.1837], ["O", "8f", 0.1446, 0.0285, 0.4762], ["O", "8f", 0.1475, 0.4677, 0.9609], ["O", "8f", 0.2153, 0.3536, 0.2387]]}}, "values": {"formation_energy_eV_per_atom": -1.055, "energy_above_hull_meV_per_atom": 2, "band_gap_eV": 4.64, "gap_is_direct": false, "least_direct_gap_eV": 4.7, "density_g_per_cm3": 2.76, "volume_Å3_per_atom": 10.1, "magnetic_order": "antiferromagnetic", "kind_of_order_is_decided_in_this_method": true, "net_moment_μB_per_formula_unit": 0.0, "dimensions_of_bonding": 1, "is_polar": false, "nearest_neighbours_Å": {"H–O": 0.98, "Se–O": 1.68, "Ni–O": 2.01}, "neighbours": {"Ni": "6 O (2 at 2.01, 2 at 2.05 and 2 at 2.09 Å) [NiO₆ octahedron]", "H1, H2, H4 and H5": "1 O at 0.98 to 1.01 Å, facing 1 O at 1.61 to 1.69 Å (O–H···O 171 to 175°)", "H3": "1 O at 0.98 Å, facing 1 O at 1.75 Å (O–H···O 177°)", "Se": "3 O (2 at 1.68 and 1 at 1.78 Å) [SeO₃ trigonal pyramid]", "O1 and O2": "2 H at 0.98 to 0.99 Å (109 to 110° apart) and 1 Ni at 2.01 Å", "O3 and O4": "1 H at 1.61 to 1.66 Å (bonded to another atom), 1 Se at 1.68 Å and 1 Ni at 2.05 to 2.09 Å (Se–O–Ni 120 to 124°)", "O5": "2 H at 0.98 and 0.99 Å (106° apart)", "O6": "1 H at 1.01 Å and 1 Se at 1.78 Å"}, "lowest_mixture_of_other_formulas": [{"formula": "Ni(HSeO3)2·2H2O", "space_group": "P2_1/c", "share_of_atoms": 0.739, "formation_energy_eV_per_atom": -1.048, "structure_is_by_analogy": true}, {"formula": "H2O", "space_group": "R-3", "share_of_atoms": 0.261, "formation_energy_eV_per_atom": -1.085, "structure_is_from": "the Materials Project"}], "energy_above_that_mixture_meV_per_atom": 2}, "notes_on_the_results": {"notes": ["In a separate calculation of its elastic constants at 0 K, a strain lowered the structure's energy, so it came out mechanically unstable. These values are for it undistorted.", "Through its 6 O, Ni shares corners with 4 Se. Through its 3 O, Se shares corners with 2 Ni.", "The strongest bonds, judged by their lengths, form chains and separate H₂O groups, and the shortest contact between those is H–O at 1.61 Å. That joins two of one kind of part, and not parts of different kinds. Between atoms other than H it is O–O at 2.61 Å.", "The relaxed crystal is itself among the listed phases, one from the Materials Project, and the Materials Project or the COD lists a sample in its space group.", "Occupations of the d shells' natural orbitals, out of 1 for each spin, with U = 2.4 eV on Ni: Ni, majority 1.00 × 3, 0.99 × 2 and minority 1.00 × 3, 0.13, 0.12.", "The band gap is indirect, from the zone-boundary point k = (1, 0, 0) to a point near k = (0, 0.37, 0). The least direct gap lies at a point near k = (0, 0.48, 0). Here k is in the reciprocal axes of the conventional cell."]}, "run_times": {"relaxation_and_ground_state": ["The learned potential PET-OMat, first guess at the structure, which DFT may not use (46 atoms): 9 s on 4 vCPUs (Intel Xeon).", "r²SCAN+U+rVV10 single point, 14 runs: from 10 s (46 atoms, 24 k-points, light settings) to 26 s (92 atoms, 18 k-points, spin-polarised, light settings) on 16 vCPUs (AMD EPYC), summing to 3.9 min.", "r²SCAN+U+rVV10 relaxation, 3 runs (46 atoms, spin-polarised): from 35 s to 53 s (both of those: 96 k-points, 2 steps) on 16 vCPUs (AMD EPYC), summing to 2.2 min.", "r²SCAN+U+rVV10 single point with band energies, 3 runs (46 atoms, 96 k-points, spin-polarised): from 59 s (bands at 15 k-points) to 1.9 min (bands at 66 k-points) on 16 vCPUs (AMD EPYC), summing to 4.1 min.", "Together these used 2.7 vCPU-hours."]}}